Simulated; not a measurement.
{"formula": "Ge2MoO6", "space_group": "C2/c", "property": "band gap and magnetic moments under pressure", "method": {"name": "r²SCAN+U (U = 2.7 eV on Mo), from cells of slightly less and more volume with the shape and atoms relaxed, at 0 K", "program": "dft", "known_error": "In our tests of r²SCAN on nine mostly stiff crystals without moments, the gap's dE/d ln V was on average 1.0 eV from the measured one and its dE/dP 7 meV per GPa, though a soft crystal's error per GPa can be many times that, and those tests say nothing of a magnet's slopes."}, "notes": ["The remaining notes are on the crystal's structure and ground state.", "The gap in r²SCAN+U may be too narrow, but a U on Mo or W can also open a gap in a crystal that is really a metal.", "r²SCAN+U can choose the wrong magnetic order, or give one to a crystal that really has none."], "caution": "Some of these results are doubtful; see the notes after them.", "structure": {"cell": {"a": 9.91, "b": 9.035, "c": 5.649, "beta": 109.71}, "sites": [["Ge", "8f", 0.1961, 0.0879, 0.2373], ["Mo", "4e", 0, 0.4077, 0.25], ["O", "8f", 0.1138, 0.4272, 0.6428], ["O", "8f", 0.1308, 0.0087, 0.4571], ["O", "8f", 0.1357, 0.2683, 0.1957]], "relaxed_in": "r²SCAN+U (U = 2.7 eV on Mo)", "starting_structure": "a calculated one from the Alexandria database"}, "values": {"gap_slope_with_pressure_meV_per_GPa": 31.3, "gap_slope_with_log_volume_eV": -2.53, "least_direct_gap_slope_with_log_volume_eV": null, "log_moment_slope_with_log_volume": 0.09, "hydrostatic_bulk_modulus_GPa": 80.8}, "ground_state": {"method": "r²SCAN+U", "program": "dft", "energy_above_hull_meV_per_atom": 109, "band_gap_eV": 1.42, "magnetic_order": "ferromagnetic"}, "notes_on_the_results": {"notes": ["With 2% less and more volume (steps of 0.02 in ln V), and the shape and atoms relaxed, in the same magnetic order, the pressure changes by +1.56 and −1.67 GPa, which is a bulk modulus of 80.8 GPa. Each 1% of volume changes a by 0.45%, b by 0.24% and c by 0.35%, and the angles too.", "The r²SCAN+U gap changes by +50 meV when squeezed and by −51 meV when stretched, so dE/d ln V is −2.53 eV and dE/dP is 31.3 meV per GPa.", "The least direct gap changes by +40 meV when squeezed and by −22 meV when stretched. Those make no single slope. The squeezed side alone gives a dE/d ln V of −2.00 eV and the stretched side −1.11, and neither counts as a result.", "The integral of the spin density's size, which is 0.23 μB per atom, changes by −0.16% when squeezed and by +0.18% when stretched, so d ln m/d ln V is 0.09. The net moment doesn't change.", "The remaining notes are on the crystal's structure and ground state.", "A U works against bonds between atoms of Mo or W, and favours moments in their place: in our tests with r²SCAN, it removed the pairs of MoO₂'s measured structure, and took the real La₂Mo₂O₇ from 9 to 67 meV per atom above the hull. Here such atoms have moments and lie near enough to bond, so those moments, the structure and any gap may be false, and the crystal may seem more stable than it is."]}, "run_times": {"this_property": ["r²SCAN+U relaxation in a fixed cell, 9 runs (18 atoms, 168 k-points, spin-polarised): from 23 s (2 steps) to 83 s (8 steps) on 16 vCPUs (AMD EPYC), summing to 8.2 min.", "r²SCAN+U single point with band energies, 3 runs (18 atoms, 168 k-points, spin-polarised): from 20 s (bands at 61 k-points) to 28 s (bands at 60 k-points) on 16 vCPUs (AMD EPYC), summing to 72 s.", "Together these used 2.5 vCPU-hours."]}}